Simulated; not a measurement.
{"formula": "La3In2Ga3O12", "space_group": "Ia-3d", "property": "elastic stiffness", "method": {"name": "r²SCAN, from the stresses under strains of about 1% with the atoms relaxed, at 0 K", "program": "dft", "known_error": "In our tests of r²SCAN on semiconductors and insulators without moments, the bulk modulus was typically 6% from the measured one (167 crystals), and the shear modulus 4%, mostly too high (57)."}, "notes": ["The constants are the independent ones, in Voigt's notation.", "The first three moduli are a polycrystal's, as Hill's means of Reuss's and Voigt's bounds, and they give the sound speeds and the Debye temperature. The hydrostatic bulk modulus is a single crystal's, in the limit of zero pressure. The minimum conductivity is Cahill's estimate of what vibrations alone would carry in the same solid fully disordered, at high temperature, and isn't the crystal's.", "An elastically stable crystal can still have unstable vibrations.", "The remaining notes are on the crystal's structure and ground state.", "The gap in r²SCAN is typically 20 to 30% too narrow, by our tests."], "values": {"bulk_modulus_GPa": 149, "shear_modulus_GPa": 65.2, "young_modulus_GPa": 171, "poisson_ratio": 0.31, "elastically_stable": true, "elastic_constants_GPa": {"C11": 244, "C12": 102, "C44": 61.5}, "density_g_per_cm3": 6.39, "hydrostatic_bulk_modulus_GPa": 149, "bulk_modulus_bounds_GPa": [149, 149], "shear_modulus_bounds_GPa": [65.1, 65.3], "universal_anisotropy_index": 0.02, "bulk_over_shear_modulus": 2.29, "young_moduli_along_x_y_z_GPa": [184, 184, 184], "linear_compressibilities_along_x_y_z_per_TPa": [2.23, 2.23, 2.23], "longitudinal_sound_speed_km_per_s": 6.08, "transverse_sound_speed_km_per_s": 3.19, "mean_sound_speed_km_per_s": 3.57, "debye_temperature_K": 445, "minimum_lattice_thermal_conductivity_W_per_m_K": 1.2}, "structure": {"cell": {"a": 12.964}, "sites": [["La", "24c", 0.125, 0, 0.25], ["In", "16a", 0, 0, 0], ["Ga", "24d", 0.375, 0, 0.25], ["O", "96h", 0.0319, 0.0552, 0.6552]], "relaxed_in": "r²SCAN", "starting_structure": "a calculated one from the Materials Project"}, "ground_state": {"method": "r²SCAN", "program": "dft", "energy_above_hull_meV_per_atom": 0, "magnetic_order": "none"}, "run_times": {"this_property": ["r²SCAN relaxation in a fixed cell for the elastic constants, 2 runs (80 atoms, 3×3×3 k-mesh, 5 steps): 69 s to 2.3 min each on 16 vCPUs (Intel Xeon)."]}}